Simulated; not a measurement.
{"formula": "MnAu4Sn", "space_group": "P4/mmm", "property": "Mössbauer parameters", "of": {"nucleus": "119Sn"}, "method": {"name": "r²SCAN", "program": "dft", "known_error": "In our tests its isomer shifts missed 27 measured ones by 0.12 mm/s on average, and its splittings were typically a quarter off, and too large for tin(II)."}, "notes": ["The parameters are for atoms at rest. Velocities are for the γ ray of 23.87 keV. The splitting has the sign of eQVzz, for the excited level's tabulated quadrupole moment Q of −132 mb (Stone, IAEA, INDC(NDS)-0833, 2021).", "The hyperfine field rests on the calculated magnetic order, leaves out its orbital and dipolar parts, and isn't given as a value. At Sb in Pd₂MnSb it was 15% too large (Phys. Rev. C 13, OSTI 7362589).", "The isomer shift is against CaSnO₃ or SnO₂, from the density at the nucleus by a straight line that is fitted to the measured shifts of 27 sites. How well it ranks similar crystals hasn't been tested.", "Spin–orbit coupling is left out, which can move the gradients at and beside Au and Sn. In our tests it moved some heavy elements' by next to nothing, and Bi's in Bi₂Se₃ by over half.", "The gradients are those of the magnetic state, whose order, uneven filling of the orbitals or slight distortion can give a site a gradient or an asymmetry that the structure's symmetry forbids.", "The remaining notes are on the crystal's structure and ground state.", "r²SCAN can give a metal moments that are too large, or that the real one lacks, and can choose the wrong order."], "structure": {"cell": {"a": 3.591, "c": 8.58}, "sites": [["Mn", "1a", 0, 0, 0], ["Au", "2g", 0, 0, 0.3228], ["Au", "2h", 0.5, 0.5, 0.1583], ["Sn", "1d", 0.5, 0.5, 0.5]], "relaxed_in": "r²SCAN", "starting_structure": "a calculated one from the Alexandria database"}, "values": {"sites": {"Sn": {"isomer_shift_mm_per_s": 2.48, "quadrupole_splitting_mm_per_s": 0.51, "Vzz_1e21_V_per_m2": -6.19, "asymmetry": 0, "Vzz_axis": "along c (towards a neighbouring Au)", "contact_hyperfine_field_T": null}}}, "ground_state": {"method": "r²SCAN", "program": "dft", "energy_above_hull_meV_per_atom": 59, "magnetic_order": "antiferromagnetic"}, "notes_on_the_results": {"notes": ["At Sn, a coarser mesh of k-points changes the quadrupole splitting by 0.04 mm/s.", "At Sn the calculation gives a contact hyperfine field of zero.", "By Löwdin's projections, Sn's valence shell holds 1.72 s and 2.74 p electrons, of which the p orbital along the axis of Vzz holds 1.01 electrons, and the two across it 0.86 each on average. These counts move charge from anions to cations, so they compare only between sites with like neighbours, and to about 0.03 electron. In our tests an imbalance of under 0.2 electron followed the gradient poorly. In a few test crystals an s electron was worth about +3.6 mm/s of shift, and a p electron −0.4."]}, "run_times": {"this_property": ["r²SCAN single point with electric field gradients, 2 runs (12 atoms, spin-polarised): 19 s (392 k-points) and 29 s (900 k-points) on 16 vCPUs (AMD EPYC).", "r²SCAN single point (12 atoms, 392 k-points, spin-polarised): 30 s on 16 vCPUs (AMD EPYC).", "Together these used 21 vCPU-minutes."]}}